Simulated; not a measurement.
{"formula": "Ag6TaVS8", "space_group": "P-4m2", "property": "electronic permittivity and Born charges", "method": {"name": "HSE06 perturbation theory, with the ions held, on the structure from r²SCAN+rVV10", "program": "dft", "known_error": "In our tests of HSE06 on 19 crystals without moments, the electronic permittivity was typically 2% from the measured one, and at worst 35% too low."}, "notes": ["The indices and the reflectance, at normal incidence, hold well below the gap and above the vibrations, and the polarisability is by Clausius and Mossotti's relation. A single permittivity is a mean over directions, and the single index and the reflectance follow from the mean electronic permittivity. The principal indices are listed lowest first, and the birefringence is their spread.", "Tensors have x along a and y in the plane of a and b, and a Born tensor is that of the atom at its site's listed position, with a row for each direction of the field. An element's sites are numbered in the structure's order.", "The structure's stability wasn't tested in HSE06.", "The values leave out spin–orbit coupling.", "The remaining notes are on the crystal's structure and ground state.", "r²SCAN+rVV10 puts Cu's and Ag's filled d levels too high, so such a compound's gap is typically 0.6 to 1.1 eV too narrow, and can close."], "caution": "Some of these results are doubtful; see the notes after them.", "structure": {"cell": {"a": 8.437, "c": 5.973}, "sites": [["Ag", "1a", 0, 0, 0], ["Ag", "1b", 0.5, 0.5, 0], ["Ag", "4i", 0.2479, 0.2479, 0.5], ["Ta", "1c", 0.5, 0.5, 0.5], ["V", "1d", 0, 0, 0.5], ["S", "4j", 0.2159, 0, 0.2827], ["S", "4k", 0.2738, 0.5, 0.2752]], "relaxed_in": "r²SCAN+rVV10", "starting_structure": "a calculated one from the Open Quantum Materials Database"}, "values": {"electronic_permittivity": 4.55, "refractive_index": 2.13, "principal_refractive_indices": [2.133, 2.133, 2.134], "birefringence": 0.001, "reflectance_below_the_gap": 0.131, "electronic_polarisability_Å3_per_formula_unit": 55.0, "electronic_permittivity_tensor": [[4.55, 0, 0], [0, 4.55, 0], [0, 0, 4.56]], "born_charges_e": [{"site": "Ag1", "mean": 0.32, "tensor": [[0.35, 0, 0], [0, 0.35, 0], [0, 0, 0.24]]}, {"site": "Ag2", "mean": 0.45, "tensor": [[0.48, 0, 0], [0, 0.48, 0], [0, 0, 0.38]]}, {"site": "Ag3", "mean": 0.38, "tensor": [[0.36, -0.06, 0.07], [-0.06, 0.36, -0.07], [0.06, -0.06, 0.42]]}, {"site": "Ta", "mean": 2.46, "tensor": [[2.49, 0, 0], [0, 2.49, 0], [0, 0, 2.42]]}, {"site": "V", "mean": 2.12, "tensor": [[2.09, 0, 0], [0, 2.09, 0], [0, 0, 2.17]]}, {"site": "S1", "mean": -0.77, "tensor": [[-1.32, 0, 0.78], [0, -0.21, 0], [0.82, 0, -0.8]]}, {"site": "S2", "mean": -0.94, "tensor": [[-1.39, 0, -0.62], [0, -0.52, 0], [-0.6, 0, -0.92]]}]}, "ground_state": {"method": "r²SCAN+rVV10", "program": "dft", "energy_above_hull_meV_per_atom": 46, "magnetic_order": "none"}, "notes_on_the_results": {"notes": ["Where the gap without exact exchange is narrow or closed, as it is here, HSE06's electronic permittivity can be far off."]}, "run_times": {"this_property": ["HSE06 single point (16 atoms, 24 k-points): 22 s on 16 vCPUs (AMD EPYC).", "HSE06 DFPT permittivity and Born charges with their ground state (16 atoms, 24 k-points, further k-points of its own for the field's response): 2.0 min on 32 vCPUs (Intel Xeon).", "Together these used 69 vCPU-minutes."]}}